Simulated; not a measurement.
{"formula": "YPt5As", "space_group": "P4/mmm", "property": "band gap", "method": {"name": "HSE06, without phonons or spin–orbit coupling, but for the values that name the coupling", "program": "dft", "known_error": "In our tests HSE06 closed several narrow gaps, of up to 0.3 eV, and an optical one of 0.75 eV. A zero can also be false where the real crystal has a lower symmetry."}, "values": {"band_gap_eV": 0.0, "band_gap_with_spin_orbit_eV": 0.0}, "structure": {"cell": {"a": 4.076, "c": 7.166}, "sites": [["Y", "1a", 0, 0, 0], ["Pt", "1c", 0.5, 0.5, 0], ["Pt", "4i", 0, 0.5, 0.2896], ["As", "1d", 0.5, 0.5, 0.5]], "relaxed_in": "r²SCAN", "starting_structure": "a calculated one from the Open Quantum Materials Database"}, "ground_state": {"method": "r²SCAN", "program": "dft", "energy_above_hull_meV_per_atom": 0, "band_gap_eV": 0.0, "band_gap_with_spin_orbit_eV": 0.0, "magnetic_order": "none"}, "notes_on_the_results": {"notes": ["When HSE06 is made self-consistent with spin–orbit coupling, there is still no gap."]}, "run_times": {"this_property": ["HSE06 single point with band energies (7 atoms, 128 k-points, bands at 4 k-points): 21 s on 16 vCPUs (Intel Xeon).", "r²SCAN+SOC single point with band energies (7 atoms, 216 k-points, with a search for the band edges over many further k-points): 17 s on 16 vCPUs (Intel Xeon).", "HSE06+SOC single point with band energies (7 atoms, 128 k-points, bands at 3 k-points): 69 s on 16 vCPUs (AMD EPYC).", "Together these used 29 vCPU-minutes."]}}